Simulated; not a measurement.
{"fragment": "W((CH3)3CN)(N(CH3)2)", "formula": "WC6H15N2", "face": "W(110)", "about": "Part of a network of reactions for the thermal atomic layer deposition of W on itself. The slab was cut from the crystal at rev-vdW-DF2's lattice (a = 3.172 Å), and is 6.7 Å thick, with its lowest 50% of atoms held. In rev-vdW-DF2's tests of this slab with Cl, CO and an adatom, a finer k-mesh than the energies' moved an energy of adsorption by up to 0.04 eV (2.1%), a wider cell (where the site was the same) by 0.010 eV (0.5%), and more held layers by 0.02 eV (0.8%), where the percentages are of those energies' mean size.", "method": "Plane-wave PAW DFT. rev-vdW-DF2 made the structures and vibrations, from starts that learned potentials proposed, and r²SCAN+rVV10, optB88-vdW and RPBE are single points on those structures. optB88-vdW is close kin to rev-vdW-DF2, so their agreement shows little, and RPBE has no dispersion, so it binds large fragments too weakly. A star marks what is adsorbed. Each fragment is alone in its cell on a clean face, where a film that grows is crowded and rough. Energies are electronic, with no zero-point energy unless they say so. The slab is W64, with its lowest 32 atoms held, in a cell of 1.14 nm² by 25 Å, with a dipole correction. Its k-mesh is 3×3 for structures and 3×3 for energies, which are extrapolated from a Gaussian smearing of 0.2 eV. Each energy had a search for lower electronic states. rev-vdW-DF2's also tested for a magnet, and the other methods have spin only where it found one. Free molecules and solids were relaxed in rev-vdW-DF2 too, in cells and meshes of their own, and each method has one cutoff for them and the slab. Atoms count as bonded within 1.22 times the sum of their covalent radii plus 0.1 Å, and hollows of different stacking aren't told apart. Wavenumbers are with the slab held still, so by the reduced mass the stretch of a bond to one of its atoms is too low, by up to about half where that atom is much the lighter.", "search": "The learned potential PET-MAD relaxed 112 starts, which were made by docking it at random sites. It then tried 96 changes to the lowest. Another learned potential relaxed 144 more starts. DFT relaxed 5 of the proposed structures.", "known_errors": ["Against 9 binding energies of H, O and small molecules on Ru, Rh and Ir, derived from measurements, the mean absolute error was 0.33 eV (29% of the mean size) in rev-vdW-DF2, 0.49 (43%) in r²SCAN+rVV10, 0.33 (29%) in optB88-vdW and 0.29 (25%) in RPBE. In rev-vdW-DF2, all of them were too strong. RPBE's error is mostly that of NH₃ and two alkanes, which it binds too weakly or not at all. In rev-vdW-DF2, 7 differences between them of over 0.2 eV (0.61 on average) were 25% off, and 100% had the right sign. So rev-vdW-DF2 missed our pass mark (0.2 eV and 25%, with differences under 50% off and 85% right in sign). Trends between faces are barely tested. No measured case had a halogen, a precursor or a large ligand, or was on Mo or a compound.", "In all 26 whole reactions that were checked against tabulated enthalpies (of metal halides, carbonyls and RuO₄), all four methods put the way from the gaseous precursor to the film too far uphill, by a mean 1.6 to 1.9 eV a molecule (47% to 57% of the mean size). Their spread doesn't show this error, and how it's shared among the steps is unknown.", "A random 75 early fragments were searched again, about three times as hard and from another seed. In rev-vdW-DF2 that found a state over 0.1 eV lower (3% of a mean formation energy) in 6 of them, by at most 0.8 eV. The larger ones among them had had about 50 to 65 starts on PET-MAD, where later ones have 112."], "first_starts_that_became_something_else_on_PET-MAD": {"W((CH3)3CN)(CH3NCH2)* + H*": 1}, "formation_energy_eV": {"reaction": "W(solid) + 6 CH4(g) + 2 NH3(g) → W((CH3)3CN)(N(CH3)2)* + 7.5 H2(g)", "rev-vdW-DF2": 2.32, "r²SCAN+rVV10": 2.71, "optB88-vdW": 2.07, "RPBE": 5.16, "range": "3.09 eV, 101% of their mean size (0.64 eV without RPBE)", "signs": "agree"}, "in_rev-vdW-DF2": {"bonded": "W to 4 W; N to 1 W (×2)", "bonds_to_the_slab_Å": {"W1–W(s)": [2.55, 2.55, 2.81, 2.89], "N15–W(s)": [2.0], "N20–W(s)": [2.23]}, "own_bonds_Å": {"C2–C6": 1.54, "C6–C7": 1.53, "C6–C11": 1.53, "W1–N15": 1.97, "C6–N15": 1.47, "W1–N20": 2.15, "C16–N20": 1.48, "N20–C21": 1.48}, "bader_charge_e": -0.76, "bader_charges_e": {"W1": 0.65, "C2": -0.0, "C6": 0.37, "C7": 0.02, "C11": 0.02, "N15": -1.2, "C16": 0.29, "N20": -1.14, "C21": 0.29}, "work_function_eV": {"clean": 5.02, "with_it": 3.73}, "d_band_centre_of_the_bonded_atoms_when_clean_eV": 0.0, "largest_move_of_a_slab_atom_Å": 0.25, "wavenumbers_cm-1": "51 54 61 79 94 103 146 152 175 183 213 232 235 253 261 274 285 288 289 348 379 421 480 496 504 574 772 887 891 896 922 986 987 994 1006 1056 1089 1113 1157 1181 1193 1194 1327 1327 1356 1367 1391 1407 1408 1412 1415 1419 1426 1431 1433 1442 1444 2865 2869 2886 2889 2895 2917 2919 2957 2966 2970 2991 2993 2993 3004 3007", "poses_and_their_eV_above_it_on_the_structures_mesh": [["W to 4 W; N to 1 W (×2)", 0.0], ["W to 4 W; N to 2 W; N to 1 W", 0.38], ["W to 4 W; N to 2 W", 0.58]], "structure_Å": "W1 0.00 0.00 1.96; C2 1.34 -0.96 4.63; H3 1.74 -1.23 5.62; H4 0.30 -1.32 4.57; H5 1.34 0.15 4.58; C6 2.19 -1.55 3.50; C7 2.18 -3.08 3.59; H8 2.81 -3.52 2.79; H9 2.59 -3.42 4.55; H10 1.16 -3.48 3.47; C11 3.63 -1.03 3.59; H12 4.25 -1.47 2.79; H13 4.08 -1.30 4.56; H14 3.66 0.07 3.48; N15 1.59 -1.13 2.22; C16 -2.79 0.51 3.17; H17 -2.99 -0.47 2.72; H18 -2.50 0.37 4.22; H19 -3.72 1.11 3.14; N20 -1.71 1.21 2.42; C21 -1.41 2.46 3.17; H22 -1.18 2.23 4.22; H23 -2.29 3.14 3.14; H24 -0.56 2.98 2.72; W(s) -1.87 1.32 0.20; W(s) -0.98 -1.30 -0.01; W(s) 0.90 1.35 -0.01; W(s) 1.82 -1.29 0.25"}, "run_times": ["a search for a fragment's poses with the learned potential PET-MAD (88 atoms): 579 s on 16 vCPUs (AMD EPYC).", "relaxations with a learned potential, and not DFT (88 atoms): 15 s on one shared H100.", "rev-vdW-DF2 relaxation of a slab, 6 runs (64 to 88 atoms): 78 to 1,883 s each on 16 vCPUs (AMD EPYC, Intel Xeon).", "rev-vdW-DF2 single point on a slab, with a search for lower electronic states, 3 runs (64 to 88 atoms): 122 to 488 s each on 16 vCPUs (AMD EPYC, Intel Xeon).", "r²SCAN+rVV10 single point on a slab, with a search for lower electronic states, 2 runs (64 to 88 atoms): 151 to 155 s each on 16 vCPUs (AMD EPYC).", "optB88-vdW single point on a slab, with a search for lower electronic states, 2 runs (64 to 88 atoms): 45 to 72 s each on 16 vCPUs (AMD EPYC).", "RPBE single point on a slab, with a search for lower electronic states, 2 runs (64 to 88 atoms): 29 to 53 s each on 16 vCPUs (AMD EPYC).", "rev-vdW-DF2 force constants of an adsorbate by finite differences in the DFT code, 4 runs (88 atoms): 1,017 to 3,437 s each on 16 vCPUs (AMD EPYC, Intel Xeon)."]}